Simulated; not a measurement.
{"formula": "CsTl2SrCl5", "space_group": "Immm", "property": "refractive index and optical absorption", "method": {"name": "r²SCAN with spin–orbit coupling, by independent particles, with the shift that would give HSE06's gap without the coupling, and without excitons, local fields or phonons", "program": "dft", "known_error": "In our tests it missed 15 measured gaps of compounds of Tl, Pb or Bi by 0.4 eV on average, mostly too low, and eight refractive indices were 4% too high."}, "notes": ["Each transition is smeared by 0.1 eV, which limits how well an onset is placed.", "In our tests on five halides of Tl or Pb, HSE06's gap with the coupling was 0.4 to 1.0 eV narrower than the measured one.", "The remaining notes are on the crystal's structure and ground state.", "Without spin–orbit coupling, the gap in r²SCAN+rVV10 of a halide of Tl or Pb is typically about 10% too narrow.", "With spin–orbit coupling a gap in r²SCAN+rVV10 is usually too narrow, so it needn't be nearer the real one than the gap without."], "values": {"refractive_index_at_long_wavelengths": 1.78, "electronic_permittivity": 3.16, "refractive_index_at_589_nm": 1.82, "refractive_index_at_589_nm_by_polarisation": {"along a": 1.79, "along b": 1.81, "along c": 1.87}, "birefringence_at_long_wavelengths": 0.066, "birefringence_at_589_nm": 0.074, "abbe_number": 25, "onset_of_direct_absorption_at_1_per_μm_eV": 4.65, "onset_above_band_gap_eV": 0.01, "onset_of_direct_absorption_at_10_per_μm_eV": 4.89, "direct_absorption_at_589_nm_per_μm": 0, "efficiency_of_an_ideal_solar_cell_0.5_μm_thick_by_direct_absorption_percent": 0.0}, "structure": {"cell": {"a": 5.452, "b": 7.606, "c": 15.412}, "sites": [["Cs", "2a", 0, 0, 0], ["Tl", "4j", 0.5, 0, 0.2887], ["Sr", "2c", 0.5, 0.5, 0], ["Cl", "2d", 0.5, 0, 0.5], ["Cl", "8l", 0, 0.2549, 0.365]], "relaxed_in": "r²SCAN+rVV10", "starting_structure": "a calculated one from the Alexandria database"}, "ground_state": {"method": "r²SCAN+rVV10", "program": "dft", "energy_above_hull_meV_per_atom": 86, "magnetic_order": "none"}, "notes_on_the_results": {"notes": ["Every transition is moved up by 0.50 eV, which without the coupling would make the least direct gap 5.09 eV, as in HSE06. The coupling narrows r²SCAN's least direct gap by 0.45 eV, to 4.14 eV, which the shift makes 4.64 eV. It narrows r²SCAN's band gap by 0.44 eV, and the same change turns the 5.09 eV in HSE06 into 4.64 eV.", "Some polarisation reaches 1 per μm at 4.64 eV, and at 4.76 eV all of them do, a spread of 0.12 eV. By axis, it is first reached at 4.76 eV along a, 4.73 eV along b and 4.64 eV along c.", "Up to 12 eV, the mean ε₂, smoothed by 0.1 eV, has 6 peaks, of which the lowest in energy and the most prominent are 2.3 at 5.2 eV, 4.1 at 6.2 eV, 3.5 at 8.8 eV and 2.7 at 9.9 eV.", "Without the coupling, by the same functional and shift, absorption would reach 1 per μm at 5.11 eV, which is 0.02 eV above its band gap of 5.09 eV; the spread between polarisations would be 0.15 eV; the index at 589 nm would be 1.81; the Abbe number would be 27.4; a film's efficiency would be 0.0%."]}, "run_times": {"this_property": ["r²SCAN single point, 2 runs (9 atoms): 9 s (36 k-points) and 16 s (135 k-points) on 4 vCPUs (Intel Xeon).", "r²SCAN single point with band energies, 2 runs (9 atoms, 36 k-points): 12 s (bands at 11 k-points) and 23 s (bands at 49 k-points) on 4 vCPUs (Intel Xeon).", "HSE06 single point with band energies (9 atoms, 16 k-points, bands at 5 k-points): 12 s on 16 vCPUs (Intel Xeon).", "r²SCAN+SOC single point with band energies (9 atoms, 36 k-points, with a search for the band edges over many further k-points): 9 s on 16 vCPUs (AMD EPYC).", "r²SCAN+SOC single point with independent-particle optics (9 atoms, 72 k-points, 1,944-point k-mesh for the optics, 200 bands): 6.8 min on 16 vCPUs (Intel Xeon).", "r²SCAN single point with independent-particle optics (9 atoms, 72 k-points, 1,944-point k-mesh for the optics, 100 bands): 69 s on 16 vCPUs (Intel Xeon).", "r²SCAN single point with independent-particle optics (9 atoms, 48 k-points, 100 bands, k·p interpolation between the k-points): 86 s on 4 vCPUs (Intel Xeon).", "Together these used 2.4 vCPU-hours."]}}